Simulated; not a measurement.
{"material": "amorphous SiO₂/largely crystalline HfO₂ with an oxide layer of Pm, at 10.9×10¹⁴ cations/cm²", "family": "thinner and thicker dipole layers between amorphous silica and largely crystalline hafnia", "design": {"dopant": "Pm", "codopant": null, "share": 50, "cations": 12}, "added_cations_1e14_per_cm2": {"Pm": 10.88}, "method": "Learned potentials made this structure. NEP89 quenched the two films, and PET-MAD relaxed them, and then, with every mass set to 25 u, melted the middle of the stack at 5000 K, held it at 3200 K for 4.5 ps, cooled it to 1400 K in 9 ps and then to 100 K, and relaxed it. r²SCAN in our DFT code at 500 eV (PAW, Γ point, dipole correction) then relaxed it for up to 12 steps, towards 0.12 eV/Å. Atoms tagged 0 stayed where the potentials put them, and those tagged 2 moved as one body. The undoped stacks' and crystalline oxides' values were calculated beforehand in our DFT code, with the same PAW files. A threshold shift is the vacuum step of a blank, which is the same stack with a layer of HfO₂, less this stack's. The learned potential is poor for open 4f shells, so it melted La in place of Pm, and only the DFT relaxation tells the two apart. There Pm is trivalent, with its 4f electrons held in the core, so their levels are left out of the gap. The blank's layer has as many cations as this one. What HSE06 adds to the blank is taken from a blank with eight. No cell was tested for whether bonds still join the silica to the hafnia.", "check_against_measurements": "At this dose the method failed its check. With La, Al and Y, mean shifts from the blank were 0.37 V off, where predicting no shift gives 0.29, though the three came out in the measured order. From the stack with no layer, which wasn't the check's zero, they were 0.20 V off. The measured values were interpolated or scaled from other doses, and the other elements and quantities are unchecked at this one. No measured shift was compared for Pm.", "limits": "There is no silicon channel, gate metal or fixed charge, and the layer was put at the interface by hand. The potentials have no explicit long-range electrostatics. PET-MAD's energies favour large dipoles more than r²SCAN's do, so it probably exaggerates differences between layers. The slab's free faces can set its gap. The melt's height is fixed by an assumed volume for each oxide, which the added thickness mostly repeats.", "note": "This is one small glass. Its step scatters from glass to glass by 0.6 to 1.2 V, depending on the layer, so only the mean of many is a prediction. A state's shares are as our DFT code divides it among the atoms, and another division would give other shares.", "caution": "Some of these results are doubtful; see the notes after them.", "zero_of_the_shifts": "The blank only adds HfO₂ to HfO₂, which should shift nothing, yet its vacuum step lies 0.41 ± 0.05 V from that of the stack with no layer, for an unknown cause. So the zero of these shifts is unsure by about that much, and those from the blank were mostly more negative than the measured ones.", "threshold_shift_of_all_cells_V": {"mean": -0.833, "standard_error": 0.078, "cells": 128, "mean_from_the_stack_with_no_layer": -0.423}, "r2SCAN": {"vacuum_step_hafnia_less_silica_eV": -1.734, "slab_gap_eV": 3.701, "highest_filled_state_shares": {"O": 0.94, "Si": 0.0, "Hf": 0.0, "Pm": 0.06}, "lowest_empty_state_shares": {"O": 0.39, "Si": 0.0, "Hf": 0.61, "Pm": 0.0}, "threshold_shift_V": 0.077, "largest_force_left_eV_per_angstrom": 1.242, "dopants": {"Pm": {"effective_coordination_number": 5.53, "oxygen_bond_angstrom": 2.385, "share_of_its_oxygens_on_Si": 0.38, "share_of_its_oxygens_on_Hf": 0.46}}, "Si_O_Si_bridges": 43, "oxygens_on_one_Si": 11, "O_O_bonds": 0}, "structure_from_the_learned_potentials": {"cell_angstrom": [10.5, 10.5, 31.0], "elements": "O O O O O O O O Si O Si O O O Si O Si O O Si O Si O O Si Si Si O O O Si O O O Si O Si O O O Si O O O O O O O O Si Si Si Si O Si O O O O Si O O Si O Si O Si O O O Si Si Hf O O Hf Hf O O O O Hf O O O O O Hf O Hf O O O O Hf O O Hf O Hf O Hf O O O O O O Hf O O O O Hf Hf Hf O Hf O O Hf O O O Hf O Hf O O O Hf Hf O O Hf O Hf O O O Hf O Hf O Pm Pm O Pm O Pm O O O O Pm O O O O O Pm O Pm Pm Pm O O O O O O Pm Pm Pm", "tags": "001010101101101100101000000111100101010101101000101000101111001110101011212122221212212111121121211212122211222212112122112122122122112111121211111111111111111111111111111111", "positions_angstrom": [[5.346, 7.885, 5.616], [6.791, 5.822, 6.017], [6.59, 1.302, 10.457], [0.037, 2.566, 6.832], [6.46, 5.785, 12.071], [3.437, 4.273, 8.251], [10.133, 4.175, 15.522], [1.665, 0.792, 5.864], [3.683, 9.674, 11.342], [9.058, 1.756, 10.11], [1.586, 2.216, 6.626], [7.108, 4.814, 9.815], [10.389, 8.63, 10.579], [2.336, 8.826, 7.363], [7.869, 0.728, 9.639], [2.143, 9.722, 10.824], [7.77, 0.373, 6.465], [4.191, 5.452, 5.993], [5.45, 3.405, 11.49], [1.474, 7.513, 7.839], [5.527, 1.812, 13.652], [8.383, 5.905, 6.286], [7.542, 0.557, 8.061], [5.347, 9.317, 7.813], [9.937, 8.491, 6.076], [5.214, 8.133, 8.927], [2.143, 9.734, 6.002], [6.917, 7.384, 15.506], [6.181, 8.35, 12.546], [4.292, 8.763, 10.111], [1.618, 3.407, 11.985], [5.153, 6.782, 8.012], [8.458, 3.424, 8.152], [1.202, 4.916, 12.416], [2.932, 2.97, 9.066], [4.318, 0.695, 11.458], [5.375, 6.476, 6.415], [8.421, 7.482, 11.637], [8.534, 5.994, 7.912], [3.361, 5.924, 13.543], [9.028, 3.075, 6.654], [8.059, 3.531, 11.917], [9.678, 4.428, 10.109], [8.937, 9.77, 6.166], [0.849, 6.869, 14.235], [9.098, 7.178, 5.54], [3.725, 9.862, 5.561], [1.899, 6.135, 7.059], [8.153, 9.773, 10.251], [8.52, 4.809, 9.022], [6.799, 7.343, 11.482], [2.922, 4.879, 6.82], [5.168, 9.394, 6.184], [10.449, 7.977, 7.531], [9.065, 9.003, 11.38], [0.84, 8.941, 5.297], [6.432, 7.605, 9.927], [2.051, 3.299, 10.385], [2.608, 2.712, 13.007], [1.849, 6.262, 13.107], [6.382, 10.398, 5.751], [2.355, 1.893, 8.013], [1.425, 8.265, 10.695], [4.34, 2.29, 9.467], [9.371, 3.07, 11.008], [8.192, 1.866, 5.957], [5.142, 1.918, 10.781], [2.261, 3.598, 6.029], [1.773, 7.348, 9.394], [8.988, 4.465, 5.802], [0.381, 3.946, 16.936], [6.76, 4.362, 11.322], [3.944, 2.403, 25.277], [4.233, 9.014, 20.41], [2.655, 4.156, 25.647], [3.196, 5.893, 17.734], [1.279, 4.155, 24.178], [0.157, 9.405, 23.881], [7.936, 5.898, 23.687], [7.931, 9.4, 23.686], [5.458, 9.766, 15.196], [3.941, 9.403, 25.278], [4.612, 0.247, 18.445], [5.41, 5.904, 23.88], [5.095, 7.653, 25.699], [1.448, 4.136, 21.976], [2.683, 9.403, 23.695], [5.331, 0.641, 20.298], [6.996, 4.15, 21.999], [0.416, 4.183, 20.075], [9.444, 2.836, 20.292], [7.901, 7.652, 25.639], [6.693, 0.654, 22.07], [8.41, 0.324, 15.302], [1.278, 7.656, 24.179], [2.007, 5.575, 19.69], [2.65, 0.653, 25.649], [5.83, 7.652, 19.859], [2.019, 7.598, 17.539], [3.947, 5.903, 25.275], [9.118, 0.471, 21.172], [6.53, 4.155, 24.172], [6.68, 7.656, 21.985], [10.341, 7.656, 25.703], [5.097, 4.154, 25.7], [2.653, 7.656, 25.651], [4.392, 5.854, 16.131], [1.615, 2.486, 19.825], [9.189, 9.403, 25.27], [2.686, 5.907, 23.694], [0.159, 2.406, 23.881], [5.405, 9.406, 23.882], [6.63, 2.352, 20.078], [9.191, 2.404, 25.271], [7.966, 9.423, 21.571], [2.613, 9.539, 21.573], [5.093, 0.655, 25.702], [2.778, 2.365, 21.54], [7.9, 0.656, 25.635], [10.34, 0.654, 25.699], [3.226, 9.18, 18.358], [8.98, 7.895, 20.869], [7.902, 4.157, 25.648], [7.024, 4.639, 15.134], [6.522, 0.655, 24.17], [7.933, 2.412, 23.687], [2.799, 5.836, 21.554], [0.162, 5.906, 23.886], [10.344, 4.153, 25.701], [3.988, 4.063, 21.839], [1.276, 0.655, 24.177], [9.191, 5.902, 25.273], [1.454, 0.689, 22.038], [9.75, 5.521, 20.903], [6.525, 7.655, 24.169], [1.877, 7.648, 21.993], [5.381, 4.159, 20.384], [3.719, 9.239, 12.887], [4.183, 2.406, 19.985], [2.685, 2.401, 23.696], [8.012, 6.037, 21.562], [5.407, 2.406, 23.882], [8.009, 2.248, 21.515], [1.772, 9.657, 19.699], [10.483, 0.754, 19.26], [10.057, 1.738, 14.682], [9.104, 9.863, 12.71], [8.921, 6.045, 14.568], [9.805, 9.509, 17.884], [6.88, 0.076, 13.479], [10.163, 4.734, 18.192], [1.87, 7.364, 11.918], [3.949, 0.654, 21.762], [3.902, 2.559, 15.764], [4.836, 3.943, 14.249], [4.649, 4.583, 18.511], [0.443, 2.312, 17.148], [6.862, 5.684, 19.938], [1.95, 4.446, 17.041], [4.588, 7.559, 18.231], [0.712, 8.845, 15.81], [1.106, 0.275, 14.571], [4.842, 7.651, 14.413], [3.474, 0.738, 14.365], [3.155, 2.194, 17.77], [9.498, 7.264, 16.354], [4.548, 6.25, 20.752], [2.49, 10.303, 16.902], [6.744, 9.586, 19.966], [0.078, 2.702, 12.026], [7.348, 7.566, 18.366], [6.54, 5.623, 17.111], [9.868, 7.308, 18.703], [7.361, 9.273, 16.77]]}, "structure_after_r2SCAN": {"cell_angstrom": [10.5, 10.5, 31.0], "elements": "O O O O O O O O Si O Si O O O Si O Si O O Si O Si O O Si Si Si O O O Si O O O Si O Si O O O Si O O O O O O O O Si Si Si Si O Si O O O O Si O O Si O Si O Si O O O Si Si Hf O O Hf Hf O O O O Hf O O O O O Hf O Hf O O O O Hf O O Hf O Hf O Hf O O O O O O Hf O O O O Hf Hf Hf O Hf O O Hf O O O Hf O Hf O O O Hf Hf O O Hf O Hf O O O Hf O Hf O Pm Pm O Pm O Pm O O O O Pm O O O O O Pm O Pm Pm Pm O O O O O O Pm Pm Pm", "tags": "001010101101101100101000000111100101010101101000101000101111001110101011212122221212212111121121211212122211222212112122112122122122112111121211111111111111111111111111111111", "positions_angstrom": [[5.346, 7.885, 5.616], [6.791, 5.822, 6.017], [6.552, 1.729, 10.407], [0.037, 2.566, 6.832], [6.769, 5.973, 12.065], [3.437, 4.273, 8.251], [9.898, 3.968, 14.947], [1.665, 0.792, 5.864], [3.647, 9.511, 11.171], [9.033, 1.787, 10.08], [1.586, 2.216, 6.626], [7.109, 4.874, 9.79], [10.258, 9.089, 10.391], [2.336, 8.826, 7.363], [7.708, 0.919, 9.634], [2.136, 9.758, 10.624], [7.77, 0.373, 6.465], [4.191, 5.452, 5.993], [5.377, 3.785, 11.508], [1.474, 7.513, 7.839], [5.245, 1.873, 12.842], [8.383, 5.905, 6.286], [7.542, 0.557, 8.061], [5.347, 9.317, 7.813], [9.937, 8.491, 6.076], [5.214, 8.133, 8.927], [2.143, 9.734, 6.002], [6.723, 7.23, 15.032], [6.054, 8.452, 12.364], [4.144, 8.398, 10.074], [1.521, 3.452, 11.8], [5.153, 6.782, 8.012], [8.458, 3.424, 8.152], [1.099, 4.958, 12.216], [2.932, 2.97, 9.066], [4.557, 0.304, 11.139], [5.375, 6.476, 6.415], [8.478, 7.837, 11.717], [8.534, 5.994, 7.912], [3.304, 6.021, 13.03], [9.028, 3.075, 6.654], [8.06, 3.618, 11.924], [9.667, 4.462, 10.112], [8.937, 9.77, 6.166], [0.93, 6.733, 14.223], [9.098, 7.178, 5.54], [3.725, 9.862, 5.561], [1.899, 6.135, 7.059], [7.811, 9.977, 10.361], [8.52, 4.809, 9.022], [6.902, 7.514, 11.401], [2.922, 4.879, 6.82], [5.168, 9.394, 6.184], [10.449, 7.977, 7.531], [8.988, 9.37, 11.307], [0.84, 8.941, 5.297], [6.535, 7.704, 9.844], [1.821, 3.368, 10.199], [2.586, 2.743, 12.752], [1.723, 6.316, 12.881], [6.382, 10.398, 5.751], [2.355, 1.893, 8.013], [1.203, 8.433, 10.592], [4.149, 2.364, 9.866], [9.325, 3.097, 10.978], [8.192, 1.866, 5.957], [5.091, 1.992, 11.142], [2.261, 3.598, 6.029], [1.578, 7.37, 9.418], [8.988, 4.465, 5.802], [0.194, 3.775, 16.336], [6.781, 4.501, 11.316], [3.751, 2.276, 24.651], [4.03, 8.865, 19.81], [2.462, 4.029, 25.021], [2.911, 5.75, 17.156], [1.085, 4.028, 23.551], [-0.037, 9.278, 23.254], [7.743, 5.771, 23.06], [7.737, 9.273, 23.06], [5.311, 9.748, 14.839], [3.747, 9.276, 24.651], [4.412, 0.168, 17.888], [5.216, 5.777, 23.253], [4.902, 7.526, 25.072], [1.223, 4.012, 21.349], [2.489, 9.276, 23.068], [5.147, 0.54, 19.7], [6.791, 4.015, 21.388], [0.206, 4.043, 19.436], [9.248, 2.69, 19.643], [7.707, 7.525, 25.012], [6.512, 0.529, 21.451], [8.104, 0.327, 14.998], [1.084, 7.529, 23.552], [1.818, 5.418, 19.072], [2.456, 0.526, 25.022], [5.626, 7.526, 19.283], [1.812, 7.511, 17.069], [3.753, 5.776, 24.649], [8.92, 0.339, 20.505], [6.336, 4.027, 23.546], [6.483, 7.526, 21.363], [10.148, 7.529, 25.076], [4.903, 4.027, 25.073], [2.459, 7.529, 25.024], [4.147, 5.75, 15.568], [1.421, 2.356, 19.204], [8.996, 9.276, 24.643], [2.493, 5.78, 23.067], [-0.035, 2.278, 23.255], [5.212, 9.278, 23.256], [6.429, 2.231, 19.469], [8.998, 2.277, 24.644], [7.784, 9.298, 20.934], [2.411, 9.43, 20.942], [4.899, 0.527, 25.075], [2.567, 2.238, 20.92], [7.706, 0.529, 25.008], [10.146, 0.527, 25.072], [3.087, 9.078, 17.769], [8.785, 7.751, 20.279], [7.709, 4.029, 25.021], [6.774, 4.521, 14.763], [6.329, 0.528, 23.543], [7.74, 2.285, 23.06], [2.58, 5.711, 20.936], [-0.032, 5.779, 23.26], [10.15, 4.025, 25.074], [3.768, 3.942, 21.243], [1.082, 0.528, 23.55], [8.997, 5.775, 24.646], [1.245, 0.572, 21.428], [9.526, 5.392, 20.226], [6.332, 7.528, 23.542], [1.674, 7.531, 21.362], [5.155, 4.039, 19.787], [3.478, 9.126, 12.732], [3.981, 2.294, 19.383], [2.491, 2.274, 23.069], [7.806, 5.898, 20.932], [5.213, 2.278, 23.255], [7.818, 2.123, 20.876], [1.644, 9.715, 19.068], [10.314, 0.645, 18.686], [9.821, 1.53, 14.217], [9.005, 10.336, 12.569], [8.574, 5.843, 14.192], [9.645, 9.373, 17.4], [6.637, 0.088, 13.234], [10.007, 4.653, 17.559], [1.337, 7.558, 11.898], [3.751, 0.533, 21.156], [3.868, 2.367, 15.31], [4.5, 3.962, 13.876], [4.399, 4.485, 17.93], [0.256, 2.15, 16.646], [6.632, 5.522, 19.325], [1.784, 4.234, 16.421], [4.434, 7.432, 17.62], [0.548, 8.713, 15.406], [0.942, 0.13, 14.166], [4.711, 7.644, 14.062], [3.174, 0.612, 14.032], [2.969, 2.024, 17.245], [9.205, 7.274, 15.826], [4.336, 6.125, 20.167], [2.429, 10.195, 16.268], [6.541, 9.461, 19.344], [0.024, 2.698, 11.992], [7.215, 7.39, 17.867], [6.193, 5.586, 16.633], [9.567, 7.145, 18.112], [7.33, 9.065, 16.255]]}, "notes_on_the_results": {"known_limit": "Where our DFT code holds a lanthanide's 4f shell in the core, it uses pslibrary's PAW files with an added f projector. That projector was set by agreement with VASP, so a repeat in VASP isn't wholly independent. "}, "run_times": ["melt and quench of 2 cells with the learned potential PET-MAD, 64 runs (174 atoms): 4,081 to 6,000 s each on 4 vCPUs (AMD EPYC).", "r²SCAN relaxation in our DFT code, 128 runs (174 atoms): 169 to 997 s each on 16 vCPUs (AMD EPYC, Intel Xeon).", "HSE06 single point in our DFT code, 4 runs (174 atoms): 548 to 1,548 s each on 16 vCPUs (AMD EPYC, Intel Xeon)."]}